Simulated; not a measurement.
{"formula": "CdAlSbTe", "space_group": "R3m", "property": "lattice thermal conductivity", "of": {"temperature_K": 300}, "method": {"name": "the phonons' Boltzmann equation with three-phonon, four-phonon and isotope scattering, and wave-like tunnelling between branches, on forces from r²SCAN+rVV10", "program": "The DFT code, phono3py 4.13 and FourPhonon 1.3, with our own scripts for the force constants", "known_error": "In our test of r²SCAN near 300 K on 44 crystals that are bonded in three dimensions, it lay typically 13% above single crystals' measured values and 50% above polycrystals', and one in ten was off by a factor of 2."}, "notes": ["The crystal is taken as perfectly ordered, and any mixing of its elements on one kind of site, as in a solid solution, would usually lower the conductivity, and greatly if their masses differ widely.", "The conductivity is a mean over directions, for the perfect lattice as it is at 0 K, whether or not that survives to this temperature.", "The force constants were fitted to the forces in 150 randomly displaced supercells, with Born charges found by perturbation theory with r²SCAN.", "The strongest bonds set the cubic forces' share, which says little of a loosely held atom.", "The carriers' medians are weighted by the heat that each mode carries, and that of the free path needn't be the product of the other two. These medians follow whichever modes still carry the heat, so more scattering can raise them.", "Branches are counted from the lowest at each wavevector.", "The phonons' mesh has 3,249 wavevectors, and a listed mode's share of the heat is that of all its equivalent wavevectors together. The modes nearest Γ also stand for the longer waves that the mesh misses, so their shares, and those of the lowest frequencies, depend on the mesh. The four-phonon rates are sampled at random, so the lifetime and share of a mode that is scattered mostly that way can be far off.", "The grains' walls are taken to scatter every phonon. The values by axis within one grain have the bulk crystal's tunnelling.", "Wavevectors q are in the reciprocal axes of the conventional cell.", "The values leave out spin–orbit coupling.", "The remaining notes are on the crystal's structure and ground state.", "The gap in r²SCAN+rVV10 is typically 20 to 30% too narrow, by our tests.", "With spin–orbit coupling a gap in r²SCAN+rVV10 is usually too narrow, so it needn't be nearer the real one than the gap without."], "structure": {"cell": {"a": 4.44, "c": 22.177}, "sites": [["Cd", "3a", 0, 0, 0], ["Al", "3a", 0, 0, 0.4946], ["Sb", "3a", 0, 0, 0.1249], ["Te", "3a", 0, 0, 0.614]], "relaxed_in": "r²SCAN+rVV10", "starting_structure": "a calculated one from the Materials Project"}, "values": {"conductivity_W_per_m_K": 8.2, "conductivity_by_axis_W_per_m_K": {"a": 9.1, "b": 9.1, "c": 6.6}, "isotopically_pure_conductivity_W_per_m_K": 8.4, "conductivity_in_100_nm_grains_W_per_m_K": 4.4, "conductivity_by_axis_within_one_100_nm_grain_W_per_m_K": {"a": 5.2, "b": 5.2, "c": 3.0}, "frequency_below_which_heat_is_carried_in_100_nm_grains_cm-1": {"50%": 57, "90%": 104}, "percent_of_heat_by_the_lowest_three_branches_in_100_nm_grains": 48, "lattice_thermal_diffusivity_mm2_per_s": 6.6, "isochoric_heat_capacity_MJ_per_m3_K": 1.24, "heat_carriers": {"median_free_path_nm": 54, "median_speed_km_per_s": 1.9, "median_lifetime_ps": 30, "percent_of_heat_capacity_that_carries_half_the_heat": 2.6}, "frequency_below_which_heat_is_carried_cm-1": {"50%": 42, "90%": 85}, "percent_of_heat_by_frequency_cm-1": {"0 to 20": 26, "20 to 40": 20, "40 to 60": 23, "60 to 80": 18, "80 to 100": 6, "100 to 120": 2, "over 120": 4}, "percent_of_heat_by_branch": {"1": 18, "2": 25, "3": 20, "4": 20, "5": 12, "6": 2, "7 to 12": 3}, "modes_that_carry_the_most_heat": [{"branch": 2, "at": "q = (1/19, 0, 0)", "equivalent_wavevectors": 6, "frequency_cm-1": 9, "speed_km_per_s": 2.0, "lifetime_ps": 800, "percent_of_heat": 4.2}, {"branch": 1, "at": "q = (1/19, 0, 0)", "equivalent_wavevectors": 6, "frequency_cm-1": 9, "speed_km_per_s": 2.1, "lifetime_ps": 690, "percent_of_heat": 3.7}, {"branch": 3, "at": "q = (1/19, 0, 0)", "equivalent_wavevectors": 6, "frequency_cm-1": 18, "speed_km_per_s": 3.7, "lifetime_ps": 180, "percent_of_heat": 3.1}, {"branch": 1, "at": "q = (1/19, 0, 1/3)", "equivalent_wavevectors": 6, "frequency_cm-1": 14, "speed_km_per_s": 2.0, "lifetime_ps": 490, "percent_of_heat": 2.4}, {"branch": 2, "at": "q = (0, 1/19, 1/3)", "equivalent_wavevectors": 6, "frequency_cm-1": 16, "speed_km_per_s": 2.3, "lifetime_ps": 270, "percent_of_heat": 1.7}, {"branch": 3, "at": "q = (1/19, 0, 1/3)", "equivalent_wavevectors": 6, "frequency_cm-1": 25, "speed_km_per_s": 3.7, "lifetime_ps": 89, "percent_of_heat": 1.5}, {"branch": 1, "at": "q = (0, 1/19, 1/3)", "equivalent_wavevectors": 6, "frequency_cm-1": 11, "speed_km_per_s": 1.5, "lifetime_ps": 490, "percent_of_heat": 1.4}, {"branch": 3, "at": "q = (0, 0, 1/3)", "equivalent_wavevectors": 2, "frequency_cm-1": 22, "speed_km_per_s": 4.3, "lifetime_ps": 130, "percent_of_heat": 1.3}], "heat_capacity_weighted_anharmonic_linewidth_percent_of_frequency": 1.0, "cubic_forces_at_classical_thermal_displacements_percent_of_harmonic": 20, "four_phonon_percent_of_heat_carrying_phonons_scattering": 21, "tunnelling_percent_of_conductivity": 0}, "ground_state": {"method": "r²SCAN+rVV10", "program": "dft", "energy_above_hull_meV_per_atom": 15, "magnetic_order": "none"}, "notes_on_the_results": {"notes": ["The conductivity would be 31% higher without four-phonon scattering, and 2% lower in the relaxation-time approximation.", "Our own correction for the longest sound waves, which phono3py's mesh samples poorly, gives 10% of the conductivity.", "By the fitted force constants, the lowest optical mode at Γ is 37 cm⁻¹, moving the atoms mostly perpendicular to c, with 51% of its kinetic energy on Sb, 23% on Cd, 16% on Te and 11% on Al; and the lowest mode of the waves that double the cell, at q = (0, 0, 3/2), is 27 cm⁻¹, moving the atoms mostly perpendicular to c, with 49% of its kinetic energy on Cd and 46% on Te. Under 40 cm⁻¹ the fit can be off by tens of cm⁻¹, and can hide a weak instability.", "A separate calculation of its harmonic spectrum, by frozen waves, found no imaginary mode at its own wavevectors."]}, "run_times": {"this_property": ["Drawing of randomly displaced supercells: 1 s on 4 vCPUs (Intel Xeon).", "r²SCAN+rVV10 single point, 97 runs: from 6 s (24 atoms, 12 k-points) to 39 s (32 atoms, 18 k-points) on 16 vCPUs, summing to 17 min.", "r²SCAN+rVV10 single point, 57 runs: from 7 s (16 atoms, 2×2×2 k-mesh) to 42 s (24 atoms, 2×2×2 k-mesh) on 4 vCPUs, summing to 14 min.", "r²SCAN DFPT permittivity and Born charges with their ground state (4 atoms, 196 k-points, 784-point k-mesh for the density and further k-points of its own for the field's response): 1.9 min on 4 vCPUs (Intel Xeon 6975P-C).", "phono3py and FourPhonon, phonon Boltzmann transport with three-phonon scattering and randomly sampled four-phonon processes, after a fit of force constants to given forces (4 atoms, 3,249 three-phonon q-points): 2.3 min on 16 vCPUs (AMD EPYC).", "Together these used 6.3 vCPU-hours."]}}